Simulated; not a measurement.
{"formula": "NpSbTe4", "space_group": "C2/m", "property": "orbital make-up of the electronic states", "method": {"name": "r²SCAN+rVV10, with Löwdin's projections of the states", "program": "our DFT code", "known_error": "In our tests on 61 crystals, our DFT code and VASP agreed within 0.05 eV on a centre and 1 point on a share nine times in ten, but another choice of orbitals often changes a share by 10 to 60% of itself, and typically moves a centre by 0.1 eV, or by 0.3 for an early metal's d and 0.7 for a metal's p."}, "notes": ["Our DFT code projects the states on free atoms' orbitals, made orthogonal by Löwdin's method, and our own script averages over energy, so counts and shares are approximate.", "A shell's centre is the mean energy of the middle 80% of its filled states, over all its element's atoms, and its marks are the means around their 10% and 90% points. Its count includes its share of the bonds, so a formally empty shell has one too.", "Energies are from the Fermi level, and states are counted down to −12 eV, or −17 for Np 6d, Sb 5s, Sb 5p, Te 5s and Te 5p. A shell may have gaps between its marks, so its centre is a mean and needn't be a level. Weight in a distant band can pull a mark far out, and the centre too.", "In reality the 5f states of Np are much changed by spin–orbit coupling and by correlation, which are left out, so their figures are only a rough guide.", "Densities of states are of both spins, and are converged to about 5%, except beside narrow peaks and in dips. Those at the Fermi level are averaged over about 0.1 eV, so beside a steep edge they take in its tail.", "The rest of the states lies in shells that aren't named, such as most elements' outer s, or in no orbital, as between the atoms. Most metals' empty p shells aren't projected on, so their neighbours' counts and shares take in part of that weight.", "The d shell of Np is wide enough to take in part of the neighbours' states, so its weight in the filled states and at the Fermi level can be too high.", "These states are calculated without spin–orbit coupling, which would split Sb 5p and Te 5p.", "The remaining notes are on the crystal's structure and ground state.", "A partly filled 5f shell has several states in r²SCAN, and a calculation can end in one that is up to 0.1 eV per atom above the lowest, with another gap and another ranking of the magnetic orders. In our tests, r²SCAN's volumes for metals with moments on uranium, plutonium or americium ran from 6% too small to 15% too large.", "The ground state's moments on neptunium are the spins alone, without the orbital moments that spin–orbit coupling brings. The real moments on neptunium, and their order, may be quite different, and in many such metals they vanish.", "DFT can miss strong correlation in the 5f bands of neptunium, so the real states at the Fermi level may be quite different.", "r²SCAN+rVV10 can give a metal moments that are too large, or that the real one lacks, and can choose the wrong order."], "caution": "The crystal's structure or ground state is in some doubt; see the notes after the results.", "structure": {"cell": {"a": 15.416, "b": 4.198, "c": 7.498, "beta": 120.34}, "sites": [["Np", "2a", 0, 0, 0], ["Sb", "2d", 0, 0.5, 0.5], ["Te", "4i", 0.136, 0, 0.8078], ["Te", "4i", 0.368, 0, 0.6918]], "relaxed_in": "r²SCAN+rVV10", "starting_structure": "a guess, made by putting other elements into a known structure and scaling its cell"}, "values": {"filled_shells": {"Np 6d": {"electrons_per_atom": 2.4, "centre_eV": null, "lower_mark_eV": null, "upper_mark_eV": -0.7}, "Np 5f": {"electrons_per_atom": 4.0, "centre_eV": -0.95, "lower_mark_eV": -1.6, "upper_mark_eV": -0.4}, "Sb 5s": {"electrons_per_atom": 1.8, "centre_eV": -8.99, "lower_mark_eV": -12.0, "upper_mark_eV": -3.1}, "Sb 5p": {"electrons_per_atom": 2.7, "centre_eV": null, "lower_mark_eV": null, "upper_mark_eV": -1.8}, "Te 5s": {"electrons_per_atom": 1.8, "centre_eV": -10.33, "lower_mark_eV": -11.5, "upper_mark_eV": -7.0}, "Te 5p": {"electrons_per_atom": 4.2, "centre_eV": -1.82, "lower_mark_eV": -3.8, "upper_mark_eV": -0.5}}, "states_at_the_fermi_level_per_eV_per_atom": 0.41, "mean_states_per_eV_per_atom_in_ranges_from_the_fermi_level": {"−1.5 to 0 eV": 1.44, "−0.3 to 0 eV": 0.53, "0 to 0.3 eV": 0.45, "0 to 1.5 eV": 0.56}, "shares_at_the_fermi_level_percent": {"Te 5p": 63, "Sb 5s": 11, "Np 5f": 11, "Np 6d": 10, "Sb 5p": 2, "Te 5s": 1, "the rest": 2}, "states_at_the_fermi_level_per_eV_per_atom_of_its_element": {"Np 6d": 0.23, "Np 5f": 0.28, "Sb 5s": 0.28, "Sb 5p": 0.057, "Te 5s": 0.004, "Te 5p": 0.39}}, "ground_state": {"method": "r²SCAN+rVV10", "program": "our DFT code", "energy_above_hull_meV_per_atom": 202, "magnetic_order": "antiferromagnetic"}, "notes_on_the_results": {"notes": ["Part of Np 6d lies far down, among the s bands, which pull its lower mark down to −10.5 eV, and can pull its centre too, which comes out at −2.99 eV, so neither is given as a value.", "Part of Sb 5p lies far down, among the s bands, which pull its lower mark down to −9.3 eV, and can pull its centre too, which comes out at −3.82 eV, so neither is given as a value.", "Within 1.5 eV of the Fermi level the density of states, per eV and atom and averaged over about 0.1 eV, is highest (2.03) at −1.00 eV. It stays above half of that from −1.78 to −0.28 eV, which reaches beyond those 1.5 eV. Unaveraged, it is under 0.002, as in a gap or a very light band, from about +1.27 to +1.67 eV.", "The remaining notes are on the crystal's structure and ground state.", "Against the structure on which the magnetic orders were first compared, the lowest one's relaxation strains the crystal by up to 2.5%."]}, "run_times": {"this_property": ["Our DFT code, r²SCAN+rVV10 single point with density of states (12 atoms, 180 k-points, 900-point k-mesh for the density of states, spin-polarised): 6.6 min on 16 vCPUs (Intel Xeon)."]}}